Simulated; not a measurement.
{"formula": "ZnTe", "space_group": "F-43m", "property": "sound speeds, the Debye temperature, and rough estimates of the thermal conductivity", "method": {"name": "Christoffel's equation for sound, starting from the crystal as relaxed in r²SCAN+rVV10", "program": "dft", "run_in": "r²SCAN+rVV10", "by_quantity": ["Debye temperature, longitudinal speed of sound, transverse speed of sound: r²SCAN+rVV10, from the elastic constants"], "in_general": "The elastic constants, from strained cells in the ground state's own method, give the speeds and the Debye temperature. Cahill's model gives the conductivity of a glass, and Slack's formula a rough one for the crystal, with no scattering calculated and the anharmonicity guessed from Poisson's ratio. In our test on 51 measured crystals, with r²SCAN's elastic constants, Slack's was typically off by a factor of 2.6, either way. The ground state's own program gives the stresses. Our own scripts fit the elastic constants to them, and apply the published formulas."}, "structure": {"cell": {"a": 6.082}, "sites": [["Zn", "4a", 0, 0, 0], ["Te", "4c", 0.25, 0.25, 0.25]], "relaxed_in": "r²SCAN+rVV10", "starting_structure": "a measured one from the Crystallography Open Database"}, "values": {"longitudinal_sound_speed_of_a_polycrystal_in_km/s": 3.88, "shear_sound_speed_of_a_polycrystal_in_km/s": 2.1, "Debye_mean_of_the_sound_speeds_in_km/s": 2.32, "highest_sound_speed_in_any_direction_in_km/s": 4.14, "lowest_sound_speed_in_any_direction_in_km/s": 1.68, "acoustic_impedance_of_a_polycrystal_in_MRayl": 22.1, "Debye_temperature_from_the_elastic_constants_in_K": 227, "least_lattice_thermal_conductivity_at_300_K_by_Cahill's_model_in_W/(m_K)": 0.47, "lattice_thermal_conductivity_at_300_K_by_Slack's_formula_in_W/(m_K)": 7.6}, "notes_on_the_results": {"notes": ["Sound, from the elastic constants by the DFT code's r²SCAN+rVV10: in a polycrystal 3.88 km/s lengthwise and 2.10 in shear, from a bulk modulus of 52.2 GPa, a shear modulus of 25.2 GPa and a density of 5.70 g/cm³. Its acoustic impedance is 22.1 MRayl.", "The three waves' speeds in km/s are 3.60, 2.44 and 2.44 along a. Over all directions they range from 1.68 to 4.14.", "Debye temperature: 227 K, from a mean speed of 2.32 km/s, which is over the single crystal's directions and weights the slowest waves most.", "Cahill's model gives 0.47 W/(m K) at 300 K for the conductivity that its lattice would have as a glass, which is roughly the least that it could have.", "Slack's formula gives 7.6 W/(m K) at 300 K, for 2 atoms in the primitive cell and a Grüneisen parameter of 1.72, which is only guessed from Poisson's ratio, 0.29. No scattering of phonons was calculated."]}, "run_times": {"this_calculation": ["r²SCAN+rVV10 relaxation in a fixed cell for the elastic constants, 2 runs (2 atoms, 7×7×7 k-mesh, 3 steps): 14 to 37 s each on 4 vCPUs (Intel Xeon)."]}}